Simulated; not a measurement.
{"formula": "Li2TiTaIr2Ga2", "space_group": "P-4m2", "property": "electric field gradients and quadrupole couplings", "method": {"name": "r²SCAN", "program": "dft", "known_error": "These runs use's own PAW data, which differ from the ground state's."}, "notes": ["The gradients are for atoms at rest. Vzz is the tensor's principal value of largest size. A coupling is the size of eQVzz/h, for the isotope's tabulated quadrupole moment Q (Stone, IAEA, INDC(NDS)-0833, 2021). A site's number counts its element's sites in the structure's order.", "Spin–orbit coupling is left out, which can move the gradients at and beside Ta and Ir. In our tests it moved some heavy elements' by next to nothing, and Bi's in Bi₂Se₃ by over half."], "caution": "Some of these results are doubtful; see the notes after them.", "values": {"sites": {"Li": {"Vzz_1e21_V_per_m2": 0.03}, "Ti": {"Vzz_1e21_V_per_m2": 0.42, "asymmetry": 0.0, "isotope": "49Ti", "quadrupole_coupling_size_MHz": 2.49, "highest_NQR_line_MHz": 0.534}, "Ta": {"Vzz_1e21_V_per_m2": -2.52, "asymmetry": 0.0, "isotope": "181Ta", "quadrupole_coupling_size_MHz": 193, "highest_NQR_line_MHz": 41.5}, "Ir": {"Vzz_1e21_V_per_m2": 3.83, "asymmetry": 0.73, "Vzz_axis": "at right angles to c", "isotope": "191Ir", "quadrupole_coupling_size_MHz": 75.6, "highest_NQR_line_MHz": 41.1}, "Ga1": {"Vzz_1e21_V_per_m2": -0.88, "asymmetry": 0.0, "isotope": "69Ga", "quadrupole_coupling_size_MHz": 3.63, "highest_NQR_line_MHz": 1.82}, "Ga2": {"Vzz_1e21_V_per_m2": 0.66, "asymmetry": 0.0, "isotope": "69Ga", "quadrupole_coupling_size_MHz": 2.74, "highest_NQR_line_MHz": 1.37}}}, "structure": {"cell": {"a": 4.315, "c": 6.086}, "sites": [["Li", "2g", 0, 0.5, 0.2403], ["Ti", "1a", 0, 0, 0], ["Ta", "1c", 0.5, 0.5, 0.5], ["Ir", "2g", 0, 0.5, 0.7468], ["Ga", "1b", 0.5, 0.5, 0], ["Ga", "1d", 0, 0, 0.5]], "relaxed_in": "r²SCAN", "starting_structure": "a calculated one from the Open Quantum Materials Database"}, "ground_state": {"method": "r²SCAN", "program": "dft", "energy_above_hull_meV_per_atom": 0, "magnetic_order": "none"}, "notes_on_the_results": {"notes": ["By Löwdin's projections in the DFT code, Ir's d orbitals hold 8.00 electrons, and dxy + dx²−y² − (dxz + dyz)/2 − dz² is −0.04, with z along the axis of Vzz. These counts move charge from anions to cations, so they compare only between sites with like neighbours, and to about 0.03 electron. A positive imbalance makes Vzz more positive, but uneven p orbitals, which aren't counted, often outweigh it.", "The gradient at Ir is less sure than the known error says.", "At Li, Ti, Ta, Ga1 and Ga2, a coarser mesh of k-points may change the gradient by up to a quarter, or by 0.04 × 10²¹ V/m² where it is small.", "At Li the asymmetry comes out as 0.58, and 7Li's coupling and highest NQR line as 0.025 and 0.013 MHz. Only Vzz is given as a value, and it shows only that the gradient is near zero, since in a metal so small a one may be mostly the k-mesh's noise."]}, "run_times": {"this_property": ["r²SCAN single point with electric field gradients (8 atoms, 3,528 k-points): 52 s on 4 vCPUs (Intel Xeon).", "r²SCAN single point with electric field gradients on a coarser k-mesh as a check (8 atoms, 1,694 k-points): 29 s on 4 vCPUs (Intel Xeon).", "r²SCAN single point (8 atoms, 768 k-points): 14 s on 4 vCPUs (AMD EPYC).", "Together these used 6.3 vCPU-minutes."]}}